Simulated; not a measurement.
{"formula": "BaMgBiF", "space_group": "P4/nmm", "property": "point defect", "of": {"defect": "Li on Mg's site"}, "method": {"name": "r²SCAN+rVV10 supercell at one k-point, searched from several starting structures in PBEsol, corrected for its size, and set against HSE06's band edges", "program": "VASP 6.6.1, with our DFT code for the band edges and the permittivity, and pydefect 0.10.1 for the correction", "known_error": "Twenty-four acceptors' levels were 0.26 eV from measured ones on average, and mostly too deep; formation energies were 0.5 eV off for Schottky and Frenkel pairs, nearly all in halides, and a like calculation of neutral oxygen vacancies was 0.8 eV off."}, "notes": ["Charges from +1 to −1 were calculated, in a supercell of 48 atoms whose images lie 10.4 Å apart. There, at one mean-value k-point, away from Γ, VASP relaxed eight defect structures with PBEsol, and then, with r²SCAN+rVV10, the best at each charge that the defect held. A relaxation stops, often at its first step in the second functional, once it is predicted to gain under 4 meV more in the first or 8 meV in the second, and that gain is counted. One that runs out of steps may have up to 50 meV left. The size correction (after Kumagai and Oba) uses a static permittivity of 14.4 to 15.7 by axis.", "Only the nearest neighbours are listed, so longer bonds may be left out.", "The remaining notes are on the crystal's structure and ground state.", "Without spin–orbit coupling, the gap in r²SCAN+rVV10 of a compound of Pb, Bi or Po can be far wider than the real one, as it is in PbTe and Bi₂Te₃.", "With spin–orbit coupling a gap in r²SCAN+rVV10 is usually too narrow, so it needn't be nearer the real one than the gap without."], "caution": "Some of these results are doubtful; see the notes after them.", "structure": {"origin_choice": 2, "cell": {"a": 4.656, "c": 9.748}, "sites": [["Ba", "2c", 0.25, 0.25, 0.3655], ["Mg", "2a", 0.75, 0.25, 0], ["Bi", "2c", 0.25, 0.25, 0.8156], ["F", "2b", 0.75, 0.25, 0.5]], "relaxed_in": "r²SCAN+rVV10", "starting_structure": "a calculated one, made by putting other elements into a structure from the Materials Project or the Crystallography Open Database and relaxing it with the learned potential PET-OMat"}, "values": {"stable_charges": null, "transition_levels": null, "formation_energy_with_fermi_level_at_valence_band_top_eV": null, "formation_energy_with_fermi_level_in_mid_gap_eV": null}, "ground_state": {"method": "r²SCAN+rVV10", "program": "our DFT code", "energy_above_hull_meV_per_atom": 0, "magnetic_order": "none"}, "notes_on_the_results": {"notes": ["The band edges are HSE06's, by our DFT code, 1.5 eV apart. Aligned by the mean electrostatic potential, HSE06's valence-band top lies 0.17 eV below r²SCAN+rVV10's, and its conduction-band bottom 0.04 eV above r²SCAN+rVV10's, whose gap is 1.29 eV with the supercell's settings. These values leave out spin–orbit coupling, which narrows the ground state's gap by 0.56 eV. Unless it is said below, a deep level stays put while those edges move, so its depth changes by that edge's shift.", "The defect's levels aren't settled, since at a charge of +1 a run didn't finish or didn't settle.", "The study goes on without counting those runs of the defect, so none of the numbers below is settled. That leaves no calculated state at a charge of +1, though one there may be stable. It may lie far lower, so any formation energy below may be far too high, and any charge beyond those that were calculated is a guess. As the Fermi level rises through the gap, the defect's charge goes from 0 to −1. (0/−1) is shallow: no deeper state of its hole was found, and a hydrogen-like model with a calculated band mass of 0.77 free-electron masses binds it by roughly 0.048 eV.", "At a charge of −1, it has 4 Bi at 2.94 Å and 4 Mg at 3.22 Å, where Mg had 4 Bi at 2.94 Å and 4 Mg at 3.29 Å.", "Formation energy, not settled: 0.06 eV with the Fermi level in mid-gap (0.76 eV at the valence-band top and −0.69 eV at the conduction-band bottom), under the conditions of growth that favour the defect most, with chemical potentials, counted from the elements at 0 K, of −0.92 eV for Li and −0.79 eV for Mg, in equilibrium with solid Ba₁₁Bi₁₀ (structure by analogy), solid Ba₂Bi₃ from the Materials Project, solid LiBaF₃ from the Materials Project and solid Li₃Ba₂MgBi₄ from Alexandria. Where the energy is below zero, the defect would form until it had moved the Fermi level.", "At a charge of +1 at least one starting structure didn't settle, or rearranged the whole cell, and is left out."]}, "run_times": {"this_property": ["Our DFT code, r²SCAN single point, 2 runs (8 atoms): 9 s (75 k-points) and 16 s (192 k-points) on 4 vCPUs (AMD EPYC).", "Our DFT code, r²SCAN single point with band energies, 2 runs (8 atoms, 75 k-points): 7 s (bands at 3 k-points) and 25 s (bands at 58 k-points) on 4 vCPUs (AMD EPYC).", "Our DFT code, HSE06 single point (8 atoms, 64 k-points): 24 s on 16 vCPUs (AMD EPYC).", "Our DFT code, r²SCAN single point with band energies (8 atoms, 147 k-points, bands at 4 k-points): 11 s on 4 vCPUs (AMD EPYC).", "Our DFT code, r²SCAN DFPT Γ-point phonons, permittivity and Born charges with their ground state (8 atoms, 100 k-points, 500-point k-mesh for the density and further k-points of its own for the field's response): 59 s on 16 vCPUs (AMD EPYC).", "pydefect, finite-size charge corrections, 6 runs: 2 s each on 4 vCPUs (Intel Xeon), summing to 12 s.", "Its runs, timed or not, include those on the perfect crystal, and any on an element, but not those behind its hull of competing phases."]}}